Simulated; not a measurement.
{"formula": "La3B2N5", "space_group": "P2_1/c", "property": "Bader charges", "method": {"name": "r²SCAN, with Bader's analysis of the density", "program": "our DFT code", "known_error": "In our tests on over 100 crystals, our DFT code's and VASP's mean charges of an element differed by 0.01 e in the median, and by about 0.3 e at most, in perchlorates, where our DFT code's match a calculation with all the electrons."}, "notes": ["Sites are numbered by element in the order of the structure's list, and are given only where an element's atoms differ by 0.05 e or more.", "A Bader charge is not an oxidation state: in a salt it's usually smaller, and in an alloy it also counts how the atoms share the space.", "Our own script averages the atoms' charges, and gives any maximum of the density on a bond between two like atoms of a non-metal or metalloid to those atoms.", "The remaining notes are on the crystal's structure and ground state.", "The gap in r²SCAN is typically 20 to 30% too narrow, by our tests."], "structure": {"cell": {"a": 9.688, "b": 14.803, "c": 7.646, "beta": 89.97}, "sites": [["La", "4e", 0.005, 0.1101, 0.1235], ["La", "4e", 0.0112, 0.1121, 0.6296], ["La", "4e", 0.2991, 0.1931, 0.8783], ["La", "4e", 0.3177, 0.5341, 0.138], ["La", "4e", 0.3257, 0.5304, 0.6171], ["La", "4e", 0.3269, 0.7469, 0.8764], ["B", "4e", 0.0944, 0.748, 0.624], ["B", "4e", 0.2305, 0.1055, 0.3761], ["B", "4e", 0.4395, 0.1421, 0.5341], ["B", "4e", 0.4403, 0.1459, 0.2215], ["N", "4e", 0.0549, 0.236, 0.8777], ["N", "4e", 0.1384, 0.0292, 0.3758], ["N", "4e", 0.1572, 0.0208, 0.8686], ["N", "4e", 0.1615, 0.6624, 0.1214], ["N", "4e", 0.1845, 0.6674, 0.6278], ["N", "4e", 0.2869, 0.1385, 0.5454], ["N", "4e", 0.2878, 0.1407, 0.2092], ["N", "4e", 0.4757, 0.6015, 0.837], ["N", "4e", 0.4737, 0.6092, 0.4105], ["N", "4e", 0.4942, 0.6857, 0.1207]], "relaxed_in": "r²SCAN", "starting_structure": "a measured one from the Crystallography Open Database"}, "values": {"mean_charges_e": {"La": 1.93, "B": 2.18, "N": -2.03}, "charges_of_unlike_sites_e": {"La1": 1.89, "La2": 1.94, "La3": 1.99, "La4": 1.9, "La5": 1.94, "La6": 1.92, "B1": 2.14, "B2": 2.2, "B3": 2.19, "B4": 2.19, "N1": -1.97, "N2": -2.02, "N3": -1.77, "N4": -1.99, "N5": -1.98, "N6": -2.18, "N7": -2.18, "N8": -2.02, "N9": -2.01, "N10": -2.17}, "mean_basin_volumes_Å3": {"La": 18.9, "B": 2.1, "N": 15.2}}, "ground_state": {"method": "r²SCAN", "program": "our DFT code", "energy_above_hull_meV_per_atom": 0, "magnetic_order": "none"}, "run_times": {"this_property": ["Our DFT code, r²SCAN single point with Bader charges (80 atoms, 36 k-points): 91 s on 16 vCPUs (AMD EPYC)."]}}